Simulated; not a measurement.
{"formula": "AsI3", "space_group": "R-3", "property": "orbital make-up of the electronic states", "method": {"name": "r²SCAN+rVV10, with Löwdin's projections of the states", "program": "our DFT code", "known_error": "In our tests on 61 crystals, our DFT code and VASP agreed within 0.05 eV on a centre and 1 point on a share nine times in ten, but another choice of orbitals often changes a share by 10 to 60% of itself, and typically moves a centre by 0.1 eV, or by 0.3 for an early metal's d and 0.7 for a metal's p."}, "notes": ["Our DFT code projects the states on free atoms' orbitals, made orthogonal by Löwdin's method, and our own script averages over energy, so counts and shares are approximate.", "A shell's centre is the mean energy of the middle 80% of its filled states, over all its element's atoms, and its marks are the means around their 10% and 90% points. Its count includes its share of the bonds, so a formally empty shell has one too.", "Energies are from the valence-band top, and states are counted down to −17 eV. A shell may have gaps between its marks, so its centre is a mean and needn't be a level. Weight in a distant band can pull a mark far out, and the centre too.", "The shares of the highest filled and the lowest empty state are means over any states that are degenerate with them. Those within 0.3 eV can differ, since a flatter band nearby can outweigh that state.", "The rest of the states lies in shells that aren't named, such as most elements' outer s, or in no orbital, as between the atoms.", "These states are calculated without spin–orbit coupling, which would split I 5p.", "The remaining notes are on the crystal's structure and ground state.", "In a crystal of molecules, the gap in r²SCAN+rVV10 was typically 35 to 45% narrower than by G₀W₀ in our tests.", "With spin–orbit coupling a gap in r²SCAN+rVV10 is usually too narrow, so it needn't be nearer the real one than the gap without."], "values": {"filled_shells": {"As 4s": {"electrons_per_atom": 2.0, "centre_eV": -10.03, "lower_mark_eV": -13.5, "upper_mark_eV": -2.3}, "As 4p": {"electrons_per_atom": 2.7, "centre_eV": null, "lower_mark_eV": null, "upper_mark_eV": -2.1}, "I 5p": {"electrons_per_atom": 5.1, "centre_eV": -1.56, "lower_mark_eV": -3.9, "upper_mark_eV": -0.3}}, "shares_within_0.3_eV_of_the_valence_band_top_percent": {"I 5p": 90, "As 4s": 8, "As 4p": 2, "the rest": 1}, "shares_within_0.3_eV_of_the_conduction_band_bottom_percent": {"As 4p": 52, "I 5p": 40, "As 4s": 1, "the rest": 7}, "shares_of_the_highest_filled_state_percent": {"I 5p": 88, "As 4s": 10, "As 4p": 2, "the rest": 1}, "shares_of_the_lowest_empty_state_percent": {"As 4p": 55, "I 5p": 37, "the rest": 8}}, "structure": {"cell": {"a": 7.156, "c": 20.42}, "sites": [["As", "6c", 0, 0, 0.1825], ["I", "18f", 0.0055, 0.325, 0.7495]], "relaxed_in": "r²SCAN+rVV10", "starting_structure": "a measured one from the Crystallography Open Database"}, "ground_state": {"method": "r²SCAN+rVV10", "program": "our DFT code", "energy_above_hull_meV_per_atom": 0, "magnetic_order": "none"}, "notes_on_the_results": {"notes": ["Part of As 4p lies far down, among the s bands, which pull its lower mark down to −9.6 eV, and can pull its centre too, which comes out at −3.87 eV, so neither is given as a value.", "The remaining notes are on the crystal's structure and ground state.", "Its volume ends 6% smaller than in the measured structure from which it began. The calculation leaves out thermal and zero-point expansion."]}, "run_times": {"this_property": ["Our DFT code, r²SCAN+rVV10 single point with density of states (8 atoms, 5×5×5 k-mesh, 10×10×10 k-mesh for the density of states): 26 s on 16 vCPUs (AMD EPYC)."]}}